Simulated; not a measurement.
{"formula": "Zn(NO3)2·2H2O", "space_group": "P2_1/c", "property": "large polarons", "method": {"name": "r²SCAN+rVV10, by Fröhlich's model and Feynman's solution of it, from the band masses, the Born charges and the vibrations at Γ, with the response to a field in r²SCAN", "program": "dft", "known_error": "In our tests on six simple semiconductors and halides, the electrons' coupling lay within 20% of the value that follows from measurements in five (listed by Devreese, arXiv:cond-mat/0004497) and was half of it in CuCl (whose measured phonon we took from memory), and holes, edges of d or f bands and compounds of Pb, Bi or Po weren't tested."}, "notes": ["Masses are in electron masses, at the polar phonons' energy from each band edge, and α is the Fröhlich coupling. The model leaves out short-range forces, which can trap a carrier whatever its α.", "Here k is in the reciprocal vectors of the cell that is given.", "The remaining notes are on the crystal's structure and ground state.", "The gap in r²SCAN+rVV10 is typically 20 to 30% too narrow, by our tests."], "caution": "Some of these results are doubtful; see the notes after them.", "values": {"electron_frohlich_coupling": 8.56, "electron_polaron_binding_meV": null, "electron_polaron_mass_m_e": null, "hole_frohlich_coupling": 6.67, "hole_polaron_binding_meV": null, "hole_polaron_mass_m_e": null, "mean_longitudinal_polar_phonon_meV": 55}, "structure": {"cell": {"a": 5.576, "b": 5.899, "c": 8.421, "beta": 89.32}, "sites": [["Zn", "2a", 0, 0, 0], ["N", "4e", 0.2541, 0.148, 0.6979], ["H", "4e", 0.2056, 0.6665, 0.892], ["H", "4e", 0.4118, 0.7197, 0.4837], ["O", "4e", 0.0486, 0.1111, 0.7577], ["O", "4e", 0.2406, 0.7552, 0.4908], ["O", "4e", 0.266, 0.2364, 0.07], ["O", "4e", 0.4365, 0.0764, 0.7584]], "relaxed_in": "r²SCAN+rVV10", "starting_structure": "a measured one from the Crystallography Open Database"}, "ground_state": {"method": "r²SCAN+rVV10", "program": "dft", "energy_above_hull_meV_per_atom": 0, "magnetic_order": "none"}, "notes_on_the_results": {"notes": ["ε∞ is 2.55 and ε₀ is 5.76, and 1/ε∞ − 1/ε₀, as a mean over directions, is 0.218. The longitudinal polar modes that screen most lie between 20 and 186 meV. One mean stands for them only roughly.", "Electrons, at the zone-boundary point k = (0, 0.5, 0.5): the conductivity mass is 5.3, and α uses ⟨√m⟩² = 5.1, over 2 bands. Summed over the polar modes, α is 8.56, and with a mean phonon of 54 meV the length √(ħ/2mω) is 3.7 Å. The polaron is bound by 580 meV, and its mass is 350. With the band's anisotropy, the coupling adds to the polaron's mass, to first order, as α = 10.84 would in a round band. The bands' mixing, which is left out, would make the polaron heavier. By direction and band, the masses run from about 2.6 to 31 or more, so one mass stands for them only roughly. The polaron's binding and mass count as no value, since so strongly coupled a carrier may well trap itself and hop, which a large polaron's model doesn't describe. Many carriers would lie further from the edge than the band was followed, so the conductivity mass and the polaron's mass are rough. At Γ the conduction bands are within 0.04 eV of this edge, which a parabola with that conductivity mass wouldn't be, so the electrons' values are rough.", "Holes, at Γ: the conductivity mass is 3.3, and α uses ⟨√m⟩² = 3.1. Summed over the polar modes, α is 6.67, and with a mean phonon of 55 meV the length √(ħ/2mω) is 4.7 Å. The polaron is bound by 417 meV, and its mass is 41. The polaron's binding and mass count as no value, since so strongly coupled a carrier may well trap itself and hop, which a large polaron's model doesn't describe.", "Each band within 0.12 eV of an edge is calculated out to 0.4 Å⁻¹ from it, and interpolated smoothly between the calculated directions. The conductivity mass is from the carriers' mean squared speed in those bands, by Boltzmann's weights. Their kT is set to two fifths of the phonons' energy, so that a parabolic band's current would be carried at that energy.", "For the coupling and the range of masses, a band is taken as a parabola in each direction, which understates α and the polaron's mass where it flattens further out. Where it doesn't reach the phonons' energy, the parabola is fitted where it comes nearest to that, and is rough. In the coupling, a split-off band counts by its Boltzmann factor at 300 K, or is left out if it's over 0.04 eV away and flat in some direction. A polaron's mass is the conductivity mass times the factor that Feynman's whole solution gives for the ellipsoid that best fits its band.", "The remaining notes are on the crystal's structure and ground state.", "Its volume ends 6% smaller than in the measured structure from which it began. The calculation leaves out thermal and zero-point expansion."]}, "run_times": {"this_property": ["r²SCAN+rVV10 finite-difference Γ-point phonons with their ground state (30 atoms, 36 k-points): 2.5 min on 16 vCPUs (AMD EPYC).", "r²SCAN DFPT permittivity and Born charges with their ground state (30 atoms, 36 k-points, further k-points of its own for the field's response): 10 s on 16 vCPUs (Intel Xeon).", "r²SCAN+rVV10 single point with band energies, 5 runs (30 atoms, 36 k-points): from 5 s (bands at 15 k-points) to 12 s (bands at 105 k-points) on 16 vCPUs (AMD EPYC), summing to 42 s.", "Together these used 54 vCPU-minutes."]}}